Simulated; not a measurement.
{"formula": "Cr3B7O13I", "space_group": "F-43c", "property": "a calculation that gave no result", "of": {"calculation": "magnetocrystalline anisotropy", "settings": {"functional": "r2SCAN", "self-consistent": false}}, "method": {"name": "magnetocrystalline anisotropy, for the crystal as relaxed in r²SCAN+U (U = 1 eV on Cr)", "program": "dft"}, "notes": ["The remaining notes are on the crystal's structure and ground state.", "In our tests on oxides, the gap in r²SCAN with a U missed measured ones by 0.5 eV on average, and was about as often too wide as too narrow.", "r²SCAN+U can choose the wrong magnetic order, or give one to a crystal that really has none."], "caution": "The crystal's structure or ground state is in some doubt; see the notes after the results.", "structure": {"cell": {"a": 12.191}, "sites": [["Cr", "24c", 0, 0.25, 0.25], ["B", "24d", 0.25, 0, 0], ["B", "32e", 0.0798, 0.0798, 0.0798], ["O", "8a", 0, 0, 0], ["O", "96h", 0.0193, 0.0958, 0.6795], ["I", "8b", 0.25, 0.25, 0.25]], "relaxed_in": "r²SCAN+U (U = 1 eV on Cr)", "starting_structure": "a measured one from the Crystallography Open Database"}, "ground_state": {"method": "r²SCAN+U", "program": "dft", "energy_above_hull_meV_per_atom": 0, "magnetic_order": "antiferromagnetic"}, "notes_on_the_results": {"notes": ["The anisotropy is not settled, since the spins' response to spin–orbit coupling comes out unstable. An unstable response may be the method's fault, or the calculated collinear order may be no minimum.", "The remaining notes are on the crystal's structure and ground state.", "The lowest calculated mixture of competing phases rests on the fitted energy of Cr, with which that metal's compounds are usually off by 0.1 eV for each of its atoms, and seldom by over 0.3. Alloys and other metal-rich compounds of Cr are left out in r²SCAN+U, and one of them might lower the mixture."]}, "run_times": {"this_calculation": ["r²SCAN single point with force-theorem magnetic anisotropy, stopped by an error, 3 runs (48 atoms, 3×3×3 k-mesh, spin-polarised): 84 s to 2.3 min each on 16 vCPUs (AMD EPYC), summing to 5.8 min."]}}